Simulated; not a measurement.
{"formula": "SrNb2V2O11", "space_group": "R-3m", "property": "large polarons", "method": {"name": "r²SCAN, by Fröhlich's model and Feynman's solution of it, from the band masses, the Born charges and the vibrations at Γ", "program": "dft", "known_error": "In our tests on six simple semiconductors and halides, the electrons' coupling lay within 20% of the value that follows from measurements in five (listed by Devreese, arXiv:cond-mat/0004497) and was half of it in CuCl (whose measured phonon we took from memory), and holes, edges of d or f bands and compounds of Pb, Bi or Po weren't tested."}, "notes": ["Masses are in electron masses, at the polar phonons' energy from each band edge, and α is the Fröhlich coupling. The model leaves out short-range forces, which can trap a carrier whatever its α.", "Here k is in the reciprocal vectors of the cell that is given.", "The remaining notes are on the crystal's structure and ground state.", "In our tests on thirteen oxides of pentavalent V, the gap in r²SCAN was from 13% narrower than the measured one to 30% wider, and more often wider."], "caution": "Some of these results are doubtful; see the notes after them.", "values": {"electron_frohlich_coupling": null, "electron_polaron_binding_meV": null, "electron_polaron_mass_m_e": null, "hole_frohlich_coupling": null, "hole_polaron_binding_meV": null, "hole_polaron_mass_m_e": null, "mean_longitudinal_polar_phonon_meV": null}, "structure": {"cell": {"a": 5.548, "c": 26.999}, "sites": [["Sr", "3a", 0, 0, 0], ["Nb", "6c", 0, 0, 0.1289], ["V", "6c", 0, 0, 0.3929], ["O", "6c", 0, 0, 0.3325], ["O", "9d", 0.5, 0, 0.5], ["O", "18h", 0.1607, 0.8393, 0.0787]], "relaxed_in": "r²SCAN", "starting_structure": "a calculated one, made by putting other elements into a structure from the Materials Project or the Crystallography Open Database and relaxing it with the learned potential PET-OMat"}, "ground_state": {"method": "r²SCAN", "program": "dft", "energy_above_hull_meV_per_atom": 5, "magnetic_order": "none"}, "notes_on_the_results": {"notes": ["A vibration at Γ is imaginary, at 69i cm⁻¹, so the crystal would distort. That vibration's kinetic energy is 53% O and 42% Sr.", "ε∞ is 4.51. What follows is for the undistorted crystal, and leaves out any vibration that stays imaginary with the long wave's own field. By the others, 1/ε∞ − 1/ε₀, as a mean over directions, is 0.212. The longitudinal polar modes that screen most lie between 29 and 123 meV. One mean stands for them only roughly. Of all this, only ε∞ counts as a value.", "Electrons, at Γ: the conductivity mass is 1.0, and α uses ⟨√m⟩² = 1.0, over 2 bands. Summed over the polar modes, α is 3.27, and with a mean phonon of 67 meV the length √(ħ/2mω) is 7.4 Å. The polaron is bound by 229 meV, and its mass is 2.2. The bands' mixing, which is left out, would make the polaron heavier. By direction and band, the masses run from about 0.48 to 2.2 or more, so one mass stands for them only roughly. None of these numbers for the electrons counts as a value, since the crystal would distort.", "Holes, at the zone-boundary point k = (0, 0, 1.5): the conductivity mass is 2.1, and α uses ⟨√m⟩² = 2.6. Summed over the polar modes, α is 5.22, and with a mean phonon of 65 meV the length √(ħ/2mω) is 4.8 Å. The polaron is bound by 368 meV, and its mass is 27. With the band's anisotropy, the coupling is taken to add to the polaron's mass as α = 6.88 would in a round band. By direction and band, the masses run from about 1.3 to 14 or more, so one mass stands for them only roughly. The polaron's mass is unsure, since at so strong a coupling it rises steeply with any error in α, and the carrier may trap itself. Another valley at the zone-boundary point k = (0, 0.5, 1), 0.14 eV further from the gap, is left out. None of these numbers for the holes counts as a value, since the crystal would distort."]}, "run_times": {"this_property": ["r²SCAN DFPT Γ-point phonons, permittivity and Born charges with their ground state (16 atoms, 64 k-points, further k-points of its own for the field's response): 47 s on 16 vCPUs (Intel Xeon).", "r²SCAN single point with band energies, 5 runs (16 atoms, 32 k-points): from 8 s (bands at 5 k-points) to 24 s (bands at 56 k-points) on 4 vCPUs (Intel Xeon), summing to 74 s.", "Together these used 17 vCPU-minutes."]}}